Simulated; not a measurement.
{"formula": "La2NiS", "space_group": "Cmcm", "property": "Bader charges", "method": {"name": "r²SCAN, with Bader's analysis of the density", "program": "our DFT code", "known_error": "In our tests on over 100 crystals, our DFT code's and VASP's mean charges of an element differed by 0.01 e in the median, and by about 0.3 e at most, in perchlorates, where our DFT code's match a calculation with all the electrons."}, "notes": ["Sites are numbered by element in the order of the structure's list, and are given only where an element's atoms differ by 0.05 e or more.", "A Bader charge is not an oxidation state: in a salt it's usually smaller, and in an alloy it also counts how the atoms share the space.", "Our own script averages the atoms' charges, and gives any maximum of the density on a bond between two like atoms of a non-metal or metalloid to those atoms.", "Electrons between the atoms, as in an electride, count as an atom's unless the density has a maximum there."], "structure": {"cell": {"a": 3.999, "b": 23.523, "c": 4.216}, "sites": [["La", "4c", 0, 0.0631, 0.25], ["La", "4c", 0, 0.3134, 0.25], ["Ni", "4c", 0, 0.4675, 0.25], ["S", "4c", 0, 0.1889, 0.25]], "relaxed_in": "r²SCAN", "starting_structure": "a calculated one from the Alexandria database"}, "values": {"mean_charges_e": {"La": 1.37, "Ni": -1.18, "S": -1.57}, "charges_of_unlike_sites_e": {"La1": 1.23, "La2": 1.52}, "mean_basin_volumes_Å3": {"La": 24.1, "Ni": 23.4, "S": 27.6}}, "ground_state": {"method": "r²SCAN", "program": "our DFT code", "energy_above_hull_meV_per_atom": 48, "magnetic_order": "none"}, "run_times": {"this_property": ["Our DFT code, r²SCAN single point with Bader charges (8 atoms, 480 k-points): 26 s on 4 vCPUs (AMD EPYC)."]}}